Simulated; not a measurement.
{"formula": "Sr2CaMoO6", "space_group": "Pmmn", "property": "Seebeck coefficient against doping and temperature", "of": {"carriers": "holes"}, "method": {"name": "Boltzmann equation at a constant relaxation time, on HSE06's bands with spin–orbit coupling, as our own script fitted them to its levels and r²SCAN's", "program": "The DFT code and BoltzTraP2 26.3.1", "known_error": "In our only tests with gaps over 1 eV in r²SCAN, on three oxides and TiCoSb, whose gaps reach 2.2 eV, it fell short of all 14 measured coefficients, typically by a third. Our checks add no k-points between the lines that a note describes, so a value can occasionally be off by several times what they show, above all where many bands cross near an edge, as in a supercell."}, "notes": ["Each mass is that of one parabolic band with as many holes and the same conductivity or Seebeck coefficient.", "While one sign of carrier conducts, the coefficient depends on how the relaxation time changes with energy, and not on its length. The second set of values has scattering in proportion to the density of states, which in doped crystals missed measurements by more, nearly always falling short, and sometimes had the wrong sign.", "Doping only moves the Fermi level in the static crystal's bands, which is crude at 10²¹ per cm³. Phonon drag and polarons are left out, and whether the crystal can be so doped or so heated isn't calculated.", "The remaining notes are on the crystal's structure and ground state.", "A real form can lie above another if it is made at high pressure or temperature. DFT can also misrank two forms, as r²SCAN puts rutile above anatase, and hcp Co above bcc.", "The gap in r²SCAN is typically 20 to 30% too narrow, by our tests."], "caution": "Some of these results are doubtful; see the notes after them.", "structure": {"origin_choice": 2, "cell": {"a": 5.759, "b": 8.22, "c": 6.008}, "sites": [["Sr", "4e", 0.25, 0.0132, 0.2032], ["Ca", "2a", 0.25, 0.25, 0.7278], ["Mo", "2b", 0.25, 0.75, 0.7587], ["O", "4e", 0.25, 0.5188, 0.7787], ["O", "4f", 0.5058, 0.25, 0.4443], ["O", "4f", 0.5202, 0.25, 0.9976]], "relaxed_in": "r²SCAN", "starting_structure": "a calculated one from the Materials Project"}, "values": {"net_doping_per_cm3": [1e+18, 1e+19, 1e+20, 1e+21], "seebeck_coefficient_microvolt_per_K": {"300 K": [640, 442, 251, 94], "600 K": [744, 546, 350, 171], "900 K": [803, 605, 408, 219]}, "seebeck_coefficient_with_scattering_by_density_of_states_microvolt_per_K": {"300 K": [572, 374, 187, 47], "600 K": [671, 473, 278, 103], "900 K": [732, 534, 337, 152]}, "seebeck_coefficient_by_axis_microvolt_per_K": {"a": {"300 K": [638, 440, 248, 88], "600 K": [733, 535, 338, 157], "900 K": [787, 588, 391, 201]}, "b": {"300 K": [664, 468, 295, 226], "600 K": [889, 691, 494, 296], "900 K": [919, 720, 522, 317]}, "c": {"300 K": [643, 445, 253, 87], "600 K": [731, 532, 336, 150], "900 K": [778, 580, 382, 190]}}, "conductivity_over_relaxation_time_1e18_per_ohm_m_s": {"300 K": [0.016, 0.16, 1.6, 14], "600 K": [0.014, 0.14, 1.4, 12], "900 K": [0.012, 0.12, 1.2, 11]}, "conductivity_over_relaxation_time_by_axis_1e18_per_ohm_m_s": {"a": {"300 K": [0.033, 0.33, 3.3, 28], "600 K": [0.027, 0.27, 2.6, 23], "900 K": [0.021, 0.21, 2.1, 19]}, "b": {"300 K": [0.0016, 0.016, 0.15, 2.2], "600 K": [0.0031, 0.032, 0.32, 4.3], "900 K": [0.005, 0.05, 0.51, 5.8]}, "c": {"300 K": [0.014, 0.14, 1.4, 13], "600 K": [0.012, 0.12, 1.2, 10], "900 K": [0.0091, 0.091, 0.9, 8.0]}}, "fermi_level_below_the_valence_band_top_eV": {"300 K": [-0.12, -0.06, 0.0, 0.1], "600 K": [-0.31, -0.2, -0.07, 0.07], "900 K": [-0.53, -0.35, -0.17, 0.02]}, "conductivity_mass_in_electron_masses": {"300 K": [1.7, 1.7, 1.7, 2.0], "600 K": [2.0, 2.0, 2.1, 2.3], "900 K": [2.4, 2.4, 2.4, 2.6]}, "seebeck_mass_in_electron_masses": {"300 K": [3.1, 3.1, 3.2, 3.4], "600 K": [3.5, 3.5, 3.5, 3.7], "900 K": [3.7, 3.7, 3.7, 3.8]}, "highest_power_factor_over_relaxation_time_1e10_W_per_m_K2_s": {"300 K": 14, "600 K": 37, "900 K": 52}, "doping_at_that_power_factor_per_cm3": {"300 K": 4e+20, "600 K": 1e+21, "900 K": 1e+21}, "seebeck_coefficient_at_that_power_factor_microvolt_per_K": {"300 K": 142, "600 K": 171, "900 K": 219}, "gap_of_these_bands_eV": 3.39}, "ground_state": {"method": "r²SCAN", "program": "dft", "energy_above_hull_meV_per_atom": 63, "magnetic_order": "none"}, "notes_on_the_results": {"notes": ["The bands are r²SCAN's, corrected by a fit to HSE06's own levels at 38 k-points. Near the edges the fit misses a point that is left out of it by about 2 meV, on average.", "The bands have a gap of 3.39 eV, against a gap of 2.42 eV in r²SCAN with spin–orbit coupling.", "Within 0.3 eV of their top, the valence bands have maxima at Γ (one valley), at the zone-boundary point k = (0, 0.5, 0) (one valley, 0.04 eV lower), at Γ (one valley, 0.10 eV lower), at the zone-boundary point k = (0.5, 0, 0.5) (one valley, 0.21 eV lower) and further off at other points. Here k is in the reciprocal axes of the conventional cell. Valleys with a barrier of under 15 meV between them count as one. Where two bands cross, the interpolation can make the crossing look like a valley.", "The sums count the calculated bands' states within 1.2 eV of the band edges, with BoltzTraP2's limit on the Fermi function's argument (fd._FD_XMAX) set to 60. For the second set, our script finds the mean squared velocity at each energy in bins of 0.005 meV, on up to eight randomly shifted k-meshes.", "BoltzTraP2 interpolated the bands from 402 k-points that symmetry leaves distinct, and misses further points near the edges by about 2 meV. The crystal's lattice planes lie up to 8.2 Å apart, so each k-point near a band edge was put on a line of 16 across the zone, at right angles to those planes. As a check, the sums were repeated with lines of half as many, and with a Fourier series that is smoother from one line to the next, each time with other random shifts. That changes the given tables of Seebeck coefficients and conductivities by 4% or less, with a coefficient's size taken as at least 86 μV/K and at most 500.", "The values without an axis are for grains of all orientations side by side. It can conduct under 5% as well along b as it does at best, so the coefficient there is of little use.", "The highest power factor is sought among the dopings of 10¹⁷ to 10²¹ per cm³ that give the coefficient the carriers' own sign, and leave the Fermi level within 0.5 eV of the gap. At 600 and 900 K it is still rising at one of those limits.", "The remaining notes are on the crystal's structure and ground state.", "The crystal's relaxation began in space group Pmm2 with 20 atoms in the primitive cell, and ended within 0.03 Å of the higher symmetry of space group Pmmn.", "The crystal lies 63 meV per atom above another structure of this formula, a measured one (COD 1536764) in space group P2_1/c."]}, "run_times": {"this_property": ["r²SCAN+SOC single point with band energies, 9 runs (20 atoms, 36 k-points): from 25 s (bands at 4 k-points) to 4.6 min (bands at 85 k-points) on 16 vCPUs (Intel Xeon), summing to 24 min.", "Gaussian-process model of a hybrid's correction to the bands, 3 runs: 2 s each on 4 vCPUs, summing to 6 s.", "HSE06+SOC single point with band energies, 3 runs (20 atoms, 18 k-points, light settings): from 8.8 min to 21 min (both of those: bands at 9 k-points) on 32 vCPUs (Intel Xeon), summing to 43 min.", "BoltzTraP2, band interpolation and Boltzmann transport, 3 runs (20 atoms, 18 bands): from 21 s (234 irreducible k-points) to 22 s (402 irreducible k-points) on 4 vCPUs (Intel Xeon), summing to 64 s.", "BoltzTraP2, band interpolation and search for valleys (20 atoms, 18 bands, 154 irreducible k-points): 4 s on 4 vCPUs (Intel Xeon).", "Together these used 29 vCPU-hours."]}}